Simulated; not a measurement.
{"material": "ZrO2 with Lu on 18.8% of the cation sites and compensating vacancies on 4.69% of the O sites, stress-free", "wanted": "its permittivity, stiffness and piezoelectric constants", "series": ["ZrO2 with 6 X on cation sites and 3 anion vacancies, in a cell of 32 formula units, stress-free: the element X changes", "Fluorite oxides with 6 Lu on cation sites and 3 anion vacancies, in a cell of 32 formula units, stress-free: the host changes", "ZrO2 with 2n Lu on cation sites and n anion vacancies, in a cell of 32 formula units, stress-free: the number n changes"], "method": "Plane-wave PAW DFT in our DFT code, at 0 K, in a neutral periodic cell of 32 formula units, Zr26Lu6O61, with a smooth cutoff centred at 570 eV (510 in HSE06). Structures were searched with the learned potential PET-MAD, and relaxed on the forces of r²SCAN+rVV10. The cations are in one fixed quasi-random arrangement. Vacancies and guest anions are on the lowest sites that a search of each stress-free phase found. The search for the tetragonal phase leans against forms in which Hf and Zr lose their eighth bond, so such a form can lie lower. The cell's edges are relaxed and its angles held, but for the monoclinic one. Values in r²SCAN, PBEsol, LDA and HSE06 are each relaxed again in that functional, on its own lattice. Gaps are between the last filled and the first empty level on four k-points that include Γ, after a search for lower electronic states. Optical permittivities and Born charges are by perturbation theory, on k-points that our DFT code refines. The ions' harmonic response, the stiffness and the Berry phases are by finite differences on the k-point (¼, ¼, ¼), and in HSE06 on those four points.", "definitions": "Permittivities are relative and at fixed strain, stiffnesses are at fixed field, and piezoelectric constants are the proper ones. All are those of one domain, with no part from moving walls, hopping defects or a change of phase. Axes 1, 2 and 3 are x, y and z, which lie along or near each cell's a, b and c. In the polar phase a is the long axis, and c points along the polarisation as counted from the fluorite structure. The tetragonal phase has a cell like the fluorite's, and its fourfold axis is that of its largest shift, which is usually a. d33f is along c, with the plane across it clamped. A mean is a third of the trace. The effective polar frequency is that at which one vibration with all the Born charges' strength would give the ions' part of the permittivity. The shifts are means along axis 3, for a field or a strain along it, and linearity is tested only there. Coordinations are Hoppe's effective ones.", "known_errors": ["Mean errors of r²SCAN+rVV10 against measurements at room temperature, with marks that were set beforehand: monoclinic and polar fluorites' static permittivity, 17% on 4 values (mark 25%); bulk yttria-stabilised zirconia's static permittivity, 21% on 4 values (mark 20%) and 44% on 1 change with doping, which misses; doped tetragonal and cubic films' static permittivity, 41% on 6 values (mark 25%), which misses; yttria-stabilised zirconia's optical permittivity, 9% on 1 value (mark 10%).", "For HfO2 and its alloys alone, the sizes were off by these amounts: static permittivity −31 to +145% (8 values).", "For ZrO2 and its alloys alone, the sizes were off by these amounts: static permittivity −11 to +27% (6 values); optical permittivity +9% (1 value).", "Laboratories differ by up to about half on these permittivities. Stiffnesses, piezoelectric constants, strained films and uncompensated vacancies weren't checked against measurements.", "Against denser k-meshes, in one or two doped cells, the semilocal permittivities, stiffnesses and e33 moved by 0.2% at most, and the shears' e by under 2%, but the one k-point splits tetragonal HfO2's two equal principal values by up to 6%.", "In 16 polar cells VASP, along our DFT code's patterns of shifts, differed on average by 2.9% in the ions' part of ε33, 3.7% in e33 and 0.6% in C33.", "In 3 doped hafnias, the standard deviation between two or three quasi-random arrangements was 0 to 2% in the monoclinic phase's mean static permittivity, 1 to 5% in the polar one's, 18 to 39% in the tetragonal one's and 7 to 43% in e33.", "In 5 doped zirconias, the standard deviation between two or three quasi-random arrangements was 0 to 1% in the monoclinic phase's mean static permittivity, 1 to 10% in the polar one's, 2 to 7% in the tetragonal one's and 3 to 32% in e33."], "doubts": ["Some of these results are doubtful; see the notes after them."], "phases": {"polar orthorhombic (Pca2₁)": {"mean_static_permittivity": {"r²SCAN+rVV10": 27.9, "r²SCAN": 29.1, "PBEsol": 29.6, "LDA": 27.9, "HSE06": 28.2}, "static_permittivity_11_22_33": {"r²SCAN+rVV10": [23.6, 25.7, 34.5], "r²SCAN": [23.7, 26.7, 36.8], "PBEsol": [24.8, 27.4, 36.7], "LDA": [23.9, 25.7, 34.0], "HSE06": [22.9, 25.7, 36.0]}, "mean_optical_permittivity": {"r²SCAN+rVV10": 4.82, "r²SCAN": 4.8, "PBEsol": 5.25, "LDA": 5.25, "HSE06": 4.46}, "e33_C_per_m2": {"r²SCAN+rVV10": -0.05, "r²SCAN": 0.28, "PBEsol": 0.31, "LDA": -0.16, "HSE06": 0.38}, "e31_C_per_m2": {"r²SCAN+rVV10": 0.47, "r²SCAN": 0.43, "PBEsol": 0.83, "LDA": 0.92, "HSE06": 0.4}, "e32_C_per_m2": {"r²SCAN+rVV10": -0.75, "r²SCAN": -0.81, "PBEsol": -0.67, "LDA": -0.52, "HSE06": -0.76}, "e15_C_per_m2": {"r²SCAN+rVV10": 0.2, "r²SCAN": 0.16, "PBEsol": 0.22, "LDA": 0.29, "HSE06": 0.15}, "e24_C_per_m2": {"r²SCAN+rVV10": 0.56, "r²SCAN": 0.59, "PBEsol": 0.63, "LDA": 0.61, "HSE06": 0.52}, "d33_pm_per_V": {"r²SCAN+rVV10": 0.3, "r²SCAN": 1.5, "PBEsol": 1.3, "LDA": -0.6, "HSE06": 1.9}, "d31_pm_per_V": {"r²SCAN+rVV10": 2.7, "r²SCAN": 2.6, "PBEsol": 4.1, "LDA": 4.1, "HSE06": 2.5}, "d32_pm_per_V": {"r²SCAN+rVV10": -3.0, "r²SCAN": -3.5, "PBEsol": -3.7, "LDA": -2.6, "HSE06": -3.4}, "d15_pm_per_V": {"r²SCAN+rVV10": 3.1, "r²SCAN": 2.6, "PBEsol": 3.5, "LDA": 4.4, "HSE06": 2.5}, "d24_pm_per_V": {"r²SCAN+rVV10": 8.8, "r²SCAN": 9.5, "PBEsol": 10.5, "LDA": 9.6, "HSE06": 8.2}, "d33f_pm_per_V": {"r²SCAN+rVV10": -0.09, "r²SCAN": 0.79, "PBEsol": 0.9, "LDA": -0.37, "HSE06": 1.03}, "C11_C22_C33_GPa": {"r²SCAN+rVV10": [325, 395, 374], "r²SCAN": [307, 387, 367], "PBEsol": [307, 377, 353], "LDA": [341, 404, 378], "HSE06": [303, 394, 372]}, "C23_C13_C12_GPa": {"r²SCAN+rVV10": [130, 93, 132], "r²SCAN": [127, 83, 124], "PBEsol": [127, 86, 129], "LDA": [138, 105, 142], "HSE06": [126, 77, 120]}, "C44_C55_C66_GPa": {"r²SCAN+rVV10": [64, 64, 74], "r²SCAN": [63, 60, 69], "PBEsol": [61, 60, 70], "LDA": [64, 64, 77], "HSE06": [64, 59, 68]}, "Hill_bulk_and_shear_moduli_GPa": {"r²SCAN+rVV10": [199, 85], "r²SCAN": [190, 82], "PBEsol": [190, 81], "LDA": [209, 86], "HSE06": [188, 83]}, "gap_eV": {"r²SCAN+rVV10": 4.03, "r²SCAN": 4.05, "PBEsol": 3.56, "LDA": 3.56, "HSE06": 5.2}, "lattice_constants_A": {"r²SCAN+rVV10": [5.225, 5.119, 5.131], "r²SCAN": [5.244, 5.128, 5.146], "PBEsol": [5.215, 5.106, 5.122], "LDA": [5.163, 5.072, 5.079], "HSE06": [5.232, 5.117, 5.136]}, "what_explains_them_in_r²SCAN+rVV10": {"volume_per_cation_site_A3": 34.31, "density_g_per_cm3": 6.652, "by_element": {"Lu": {"coordination": 6.7, "bond_A": 2.258, "bader_charge_e": 2.22, "mean_born_charge_e": 3.88, "shift_against_O_pm_per_MV_per_cm": 1.63, "shift_against_O_pm_per_percent_of_strain": -0.04}, "Zr": {"coordination": 6.5, "bond_A": 2.137, "bader_charge_e": 2.68, "mean_born_charge_e": 5.29, "shift_against_O_pm_per_MV_per_cm": 1.27, "shift_against_O_pm_per_percent_of_strain": -0.29}, "O": {"coordination": 3.4, "bond_A": 2.155, "bader_charge_e": -1.36, "mean_born_charge_e": -2.64}}, "largest_shear_stress_that_the_held_shape_leaves_GPa": 1.0, "anions'_mean_polar_shift_A": 0.173, "vacancies'_and_guest_anions'_sites": [{"what": "anion vacancy", "bonded_sites": ["Lu", "Zr", "Zr"], "nearest_dopant_A": 2.2, "nearest_vacancy_A": 4.7}, {"what": "anion vacancy", "bonded_sites": ["Zr", "Zr", "Zr"], "nearest_dopant_A": 3.5, "nearest_vacancy_A": 3.0}, {"what": "anion vacancy", "bonded_sites": ["Lu", "Zr", "Zr"], "nearest_dopant_A": 2.0, "nearest_vacancy_A": 3.0}], "effective_polar_frequency_per_cm": 268, "ions'_part_of_the_permittivity_33": {"linear": 29.7, "between fields of ±1 MV/cm": 29.9}, "with_the_ions_clamped": {"e33_C_per_m2": 0.41, "C33_GPa": 424}, "ions'_part_of_e33_C_per_m2": {"linear": -0.45, "between strains of ±0.5%": -0.45}}}, "tetragonal (P4₂/nmc)": {"mean_static_permittivity": {"r²SCAN+rVV10": 35.0, "r²SCAN": 32.8, "PBEsol": 37.5, "LDA": 29.5, "HSE06": 30.8}, "static_permittivity's_principal_values": {"r²SCAN+rVV10": [27.1, 34.5, 43.3], "r²SCAN": [27.4, 32.6, 38.5], "PBEsol": [29.6, 38.4, 44.3], "LDA": [27.3, 29.2, 31.9], "HSE06": [26.8, 31.3, 34.3]}, "mean_optical_permittivity": {"r²SCAN+rVV10": 4.88, "r²SCAN": 4.84, "PBEsol": 5.32, "LDA": 5.34, "HSE06": 4.5}, "Hill_bulk_and_shear_moduli_GPa": {"r²SCAN+rVV10": [151, 61]}, "gap_eV": {"r²SCAN+rVV10": 4.14, "r²SCAN": 4.18, "PBEsol": 3.65, "LDA": 3.54, "HSE06": 5.48}, "lattice_constants_A": {"r²SCAN+rVV10": [5.112, 5.133, 5.135], "r²SCAN": [5.125, 5.151, 5.154], "PBEsol": [5.1, 5.12, 5.122], "LDA": [5.057, 5.067, 5.068], "HSE06": [5.113, 5.14, 5.145]}, "share_of_Hf_and_Zr_with_eight_bonds_of_those_that_vacancies_allow": {"r²SCAN+rVV10": 0.8, "r²SCAN": 0.55, "PBEsol": 0.8, "LDA": 0.8, "HSE06": 0.62}, "note": "In r²SCAN+rVV10 it's nearer to the cubic phase than to the tetragonal one.", "what_explains_them_in_r²SCAN+rVV10": {"volume_per_cation_site_A3": 33.68, "density_g_per_cm3": 6.776, "by_element": {"Lu": {"coordination": 7.5, "bond_A": 2.288, "bader_charge_e": 2.23, "mean_born_charge_e": 3.92, "shift_against_O_pm_per_MV_per_cm": 0.64}, "Zr": {"coordination": 6.8, "bond_A": 2.154, "bader_charge_e": 2.69, "mean_born_charge_e": 5.36, "shift_against_O_pm_per_MV_per_cm": 1.0}, "O": {"coordination": 3.6, "bond_A": 2.175, "bader_charge_e": -1.37, "mean_born_charge_e": -2.67}}, "largest_shear_stress_that_the_held_shape_leaves_GPa": 0.5, "anions'_mean_tetragonal_shift_along_a_b_c_A": [0.02, 0.1, 0.11], "vacancies'_and_guest_anions'_sites": [{"what": "anion vacancy", "bonded_sites": ["Zr", "Zr", "Zr", "Zr"], "nearest_dopant_A": 4.3, "nearest_vacancy_A": 5.7}, {"what": "anion vacancy", "bonded_sites": ["Lu", "Zr", "Zr", "Zr"], "nearest_dopant_A": 2.2, "nearest_vacancy_A": 5.7}, {"what": "anion vacancy", "bonded_sites": ["Zr", "Zr", "Zr", "Zr"], "nearest_dopant_A": 4.2, "nearest_vacancy_A": 5.7}], "effective_polar_frequency_per_cm": 237, "ions'_part_of_the_permittivity_33": {"linear": 23.9, "between fields of ±1 MV/cm": 24.0}}}, "monoclinic (P2₁/c)": {"mean_static_permittivity": {"r²SCAN+rVV10": 19.5, "r²SCAN": 19.7, "PBEsol": 20.2, "LDA": 19.1, "HSE06": 19.2}, "static_permittivity's_principal_values": {"r²SCAN+rVV10": [17.5, 19.7, 21.2], "r²SCAN": [17.5, 20.3, 21.4], "PBEsol": [18.0, 20.8, 21.8], "LDA": [17.3, 19.3, 20.7], "HSE06": [17.1, 19.8, 20.7]}, "mean_optical_permittivity": {"r²SCAN+rVV10": 4.65, "r²SCAN": 4.62, "PBEsol": 5.04, "LDA": 5.05, "HSE06": 4.3}, "Hill_bulk_and_shear_moduli_GPa": {"r²SCAN+rVV10": [161, 75]}, "gap_eV": {"r²SCAN+rVV10": 4.13, "r²SCAN": 4.14, "PBEsol": 3.64, "LDA": 3.64, "HSE06": 5.3}, "lattice_constants_A": {"r²SCAN+rVV10": [5.325, 5.187, 5.188], "r²SCAN": [5.344, 5.204, 5.206], "PBEsol": [5.317, 5.182, 5.189], "LDA": [5.269, 5.141, 5.143], "HSE06": [5.332, 5.199, 5.195]}, "what_explains_them_in_r²SCAN+rVV10": {"angles_deg": [90.0, 90.0, 98.1], "volume_per_cation_site_A3": 35.46, "density_g_per_cm3": 6.435, "by_element": {"Lu": {"coordination": 6.3, "bond_A": 2.221, "bader_charge_e": 2.21, "mean_born_charge_e": 3.82, "shift_against_O_pm_per_MV_per_cm": 0.59}, "Zr": {"coordination": 6.4, "bond_A": 2.133, "bader_charge_e": 2.67, "mean_born_charge_e": 5.2, "shift_against_O_pm_per_MV_per_cm": 0.6}, "O": {"coordination": 3.4, "bond_A": 2.149, "bader_charge_e": -1.36, "mean_born_charge_e": -2.59}}, "largest_shear_stress_that_the_held_shape_leaves_GPa": 0.6, "vacancies'_and_guest_anions'_sites": [{"what": "anion vacancy", "bonded_sites": ["Lu", "Lu", "Zr"], "nearest_dopant_A": 2.0, "nearest_vacancy_A": 2.9}, {"what": "anion vacancy", "bonded_sites": ["Zr", "Zr", "Zr"], "nearest_dopant_A": 3.8, "nearest_vacancy_A": 5.7}, {"what": "anion vacancy", "bonded_sites": ["Lu", "Lu", "Zr"], "nearest_dopant_A": 2.1, "nearest_vacancy_A": 2.9}], "effective_polar_frequency_per_cm": 328, "ions'_part_of_the_permittivity_33": {"linear": 14.7, "between fields of ±1 MV/cm": 14.7}}}}, "changes": {"from": "ZrO2, stress-free", "the polar phase's mean static permittivity": {"r²SCAN+rVV10": 2.9, "r²SCAN": 3.3, "PBEsol": 3.2, "LDA": 3.4, "HSE06": 3.4, "methods_agree_on_the_sign": "yes"}, "the polar phase's e33, in C/m²": {"r²SCAN+rVV10": 1.61, "r²SCAN": 1.76, "PBEsol": 1.87, "LDA": 1.62, "HSE06": 1.79, "methods_agree_on_the_sign": "yes"}, "the polar phase's d33 with its plane clamped, in pm/V": {"r²SCAN+rVV10": 4.34, "r²SCAN": 4.69, "PBEsol": 5.19, "LDA": 4.39, "HSE06": 4.59, "methods_agree_on_the_sign": "yes"}, "the tetragonal phase's mean static permittivity": {"r²SCAN+rVV10": -13.7, "r²SCAN": -24.0, "PBEsol": -14.0, "LDA": -10.7, "HSE06": -21.5, "methods_agree_on_the_sign": "yes"}, "the monoclinic phase's mean static permittivity": {"r²SCAN+rVV10": -0.3, "r²SCAN": -0.4, "PBEsol": -0.4, "LDA": -0.4, "HSE06": 0.0, "methods_agree_on_the_sign": "too close to tell"}}, "r²SCAN+rVV10_structure_of_the_polar_phase": {"cell_A": [[10.449, 0.0, 0.0], [0.0, 10.238, 0.0], [0.0, 0.0, 10.262]], "fractional_positions": {"Lu": "0.9873 0.9911 0.9957; 0.7526 0.4916 0.7550; 0.5140 0.7547 0.7430; 0.5006 0.4959 0.4985; 0.5089 0.2584 0.2433; 0.2683 0.4850 0.7461", "Zr": "0.9852 0.9947 0.5002; 0.9974 0.7634 0.7507; 0.0091 0.7600 0.2528; 0.9846 0.4872 0.0062; 0.0073 0.4893 0.4953; 0.0130 0.2601 0.7498; 0.0142 0.2488 0.2443; 0.7582 0.9930 0.7483; 0.7644 0.9968 0.2450; 0.7275 0.7572 0.0065; 0.7335 0.7644 0.4855; 0.7620 0.4879 0.2593; 0.7365 0.2563 0.0006; 0.7361 0.2550 0.4945; 0.4871 0.9945 0.9963; 0.4832 0.9937 0.5002; 0.5080 0.7590 0.2564; 0.5017 0.4937 0.9917; 0.5141 0.2549 0.7452; 0.2651 0.9953 0.7499; 0.2634 0.9932 0.2539; 0.2452 0.7664 0.0055; 0.2375 0.7566 0.5137; 0.2550 0.4841 0.2638; 0.2382 0.2642 0.0004; 0.2407 0.2540 0.5021", "O": "0.8526 0.8534 0.8695; 0.8818 0.8414 0.6139; 0.8634 0.8662 0.3672; 0.8838 0.8510 0.1244; 0.9294 0.6032 0.8428; 0.8966 0.6180 0.3863; 0.8350 0.6040 0.1028; 0.8723 0.3510 0.8796; 0.8929 0.3857 0.6227; 0.8729 0.3610 0.3748; 0.8835 0.3601 0.1287; 0.9345 0.0839 0.8053; 0.8179 0.0877 0.5700; 0.9327 0.0919 0.3261; 0.8218 0.0965 0.0783; 0.6156 0.8913 0.8772; 0.6313 0.8872 0.6199; 0.6145 0.8886 0.3759; 0.6313 0.8916 0.1265; 0.6389 0.6299 0.8713; 0.6497 0.6294 0.6079; 0.6550 0.6455 0.3415; 0.5606 0.6533 0.0971; 0.6146 0.3812 0.8730; 0.6402 0.3734 0.6236; 0.6244 0.3884 0.3708; 0.6406 0.3979 0.1187; 0.6848 0.1542 0.8235; 0.5709 0.1494 0.5736; 0.6817 0.1526 0.3253; 0.5707 0.1574 0.0637; 0.3605 0.8675 0.8755; 0.3795 0.8693 0.6238; 0.3568 0.8520 0.3774; 0.3813 0.8544 0.1235; 0.3437 0.6110 0.9171; 0.3621 0.6240 0.6113; 0.4027 0.6042 0.3188; 0.3767 0.3528 0.8734; 0.3875 0.3574 0.6221; 0.3599 0.3590 0.3745; 0.3778 0.3947 0.1199; 0.4323 0.0904 0.8223; 0.3191 0.0957 0.5813; 0.4276 0.0836 0.3287; 0.3234 0.1012 0.0819; 0.1196 0.8545 0.8768; 0.1294 0.8904 0.6277; 0.1112 0.8811 0.3794; 0.1335 0.8877 0.1334; 0.0913 0.6353 0.6241; 0.1508 0.6300 0.3679; 0.1069 0.6390 0.0948; 0.1158 0.3976 0.8770; 0.1403 0.3808 0.6209; 0.1144 0.3802 0.3732; 0.1338 0.3907 0.1279; 0.1781 0.1559 0.8303; 0.0668 0.1562 0.5744; 0.1789 0.1503 0.3299; 0.0746 0.1625 0.0755"}}, "notes_on_the_results": {"doubts": ["In every method the polar cell lies 37 to 40% of the way from the pure phase to the tetragonal phase, so its piezoelectric constants can be far from an undistorted one's.", "The methods disagree widely on the polar phase's e33, in C/m²: from -0.16 to 0.38.", "In r²SCAN and HSE06 the tetragonal cell has distorted with the cell's own period, and only 55 to 62% of the Hf and Zr that could have eight bonds keep them. That can halve its permittivity. The other methods are in a less distorted form.", "In every method the monoclinic cell lies 27 to 33% of the way from the pure phase to the tetragonal phase, so its permittivity can be far from an undistorted one's."]}, "run_times": ["one phase's search with PET-MAD, and its r²SCAN+rVV10 relaxations in our DFT code, 6 runs (93 atoms): 1,031 to 6,533 s each on 8 vCPUs (AMD EPYC).", "r²SCAN+rVV10 relaxations and responses to fields and strains, for 3 phases, in our DFT code (93 atoms): 2,914 s on 16 vCPUs (AMD EPYC).", "the phases relaxed again in r²SCAN, in our DFT code, with steps from PET-MAD (93 atoms): 236 s on 8 vCPUs (AMD EPYC).", "r²SCAN relaxations and responses to fields and strains, for 3 phases, in our DFT code (93 atoms): 1,941 s on 16 vCPUs (AMD EPYC).", "the phases relaxed again in PBEsol, in our DFT code, with steps from PET-MAD (93 atoms): 190 s on 8 vCPUs (AMD EPYC).", "PBEsol relaxations and responses to fields and strains, for 3 phases, in our DFT code (93 atoms): 1,524 s on 16 vCPUs (AMD EPYC).", "the phases relaxed again in LDA, in our DFT code, with steps from PET-MAD (93 atoms): 160 s on 8 vCPUs (AMD EPYC).", "LDA relaxations and responses to fields and strains, for 3 phases, in our DFT code (93 atoms): 1,289 s on 16 vCPUs (AMD EPYC).", "HSE06 relaxations and responses to fields and strains, for 3 phases, in our DFT code (93 atoms): 401 s on one H200."]}